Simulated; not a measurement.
{"material": "amorphous SiO₂/largely crystalline HfO₂ with an oxide layer of 50% Ag and 50% Ge", "family": "dipole layers between amorphous silica and largely crystalline hafnia", "design": {"dopant": "Ag", "codopant": "Ge", "share": 50}, "added_cations_1e14_per_cm2": {"Ag": 3.63, "Ge": 3.63}, "method": "Learned potentials made this structure. NEP89 quenched the two films, and PET-MAD relaxed them, and then, with every mass set to 25 u, melted the middle of the stack at 5000 K, held it at 3200 K for 4.5 ps, cooled it to 1400 K in 9 ps and then to 100 K, and relaxed it. r²SCAN at 500 eV (PAW, Γ point, dipole correction) then relaxed it for up to 12 steps, towards 0.12 eV/Å. Atoms tagged 0 stayed where the potentials put them, and those tagged 2 moved as one body. The undoped stacks' and crystalline oxides' values were calculated beforehand in the DFT code, with the same PAW files. A threshold shift is the vacuum step of a blank, which is the same stack with a layer of HfO₂, less this stack's.", "check_against_measurements": "This method missed its check: for six elements, differences between mean shifts were 0.32 V off, where 0.25 was allowed and predicting no change gives 0.44. That supports a large change's direction, and not its size. The other quantities are unchecked. No measured shift was compared for Ag. No measured shift was compared for Ge.", "limits": "There is no silicon channel, gate metal or fixed charge, and the layer was put at the interface by hand. The potentials have no explicit long-range electrostatics. PET-MAD's energies favour large dipoles more than r²SCAN's do, so it probably exaggerates differences between layers. The slab's free faces can set its gap. The melt's height is fixed by an assumed volume for each oxide, which the added thickness mostly repeats.", "note": "This is one small glass. Its step scatters from glass to glass by 0.6 to 1.2 V, depending on the layer, so only the mean of many is a prediction. A state's shares are as the DFT code divides it among the atoms, and another division would give other shares.", "zero_of_the_shifts": "The blank only adds HfO₂ to HfO₂, which should shift nothing, yet its vacuum step lies 0.26 ± 0.05 V from that of the stack with no layer, for an unknown cause. So the zero of these shifts is unsure by about that much, and those from the blank were mostly more negative than the measured ones.", "threshold_shift_of_all_cells_V": {"mean": -0.768, "standard_error": 0.079, "cells": 123, "mean_from_the_stack_with_no_layer": -0.512}, "r2SCAN": {"vacuum_step_hafnia_less_silica_eV": -0.488, "slab_gap_eV": 2.795, "highest_filled_state_shares": {"O": 0.95, "Si": 0.0, "Hf": 0.04, "Ge": 0.0, "Ag": 0.0}, "lowest_empty_state_shares": {"O": 0.49, "Si": 0.02, "Hf": 0.08, "Ge": 0.04, "Ag": 0.36}, "threshold_shift_V": -1.439, "largest_force_left_eV_per_angstrom": 0.524, "dopants": {"Ag": {"effective_coordination_number": 2.35, "oxygen_bond_angstrom": 2.233, "share_of_its_oxygens_on_Si": 0.33, "share_of_its_oxygens_on_Hf": 0.78}, "Ge": {"effective_coordination_number": 4.19, "oxygen_bond_angstrom": 1.775, "share_of_its_oxygens_on_Si": 0.06, "share_of_its_oxygens_on_Hf": 0.88}}, "Si_O_Si_bridges": 44, "oxygens_on_one_Si": 7, "O_O_bonds": 0}, "structure_from_the_learned_potentials": {"cell_angstrom": [10.5, 10.5, 29.0], "elements": "O O O O Si O O Si Si Si O O Si O O O O Si Si O O O O O Si Si O Si O O O O O Si Si Si O Si Si Si Si O O O O O O Si O O O O O O O O O O Si Si Si O O Si O O Si O O O Si O O O O O Hf O O Hf O O O O Hf O O O O O O O Hf O Hf O Hf O O Hf O O Hf Hf Hf Hf O Hf Hf O O Hf O O Hf O O O O O O Hf Hf O Hf O O O O O Hf Hf Hf O O Hf O Hf O O Hf O O O O Ge Ge O O Ag Ag O O Ge O Ag O O Ag O O Ge", "tags": "101101000001100010010001011001010111111110001101100101011110111010010001211112222122122111112211122211121112211212122121211121121212222212211222111111111111111111", "positions_angstrom": [[3.079, 7.068, 9.733], [8.428, 9.501, 7.514], [1.142, 2.429, 9.77], [1.74, 7.587, 12.759], [6.46, 1.243, 6.038], [6.402, 9.344, 11.926], [7.334, 5.438, 5.755], [0.918, 10.482, 6.552], [5.293, 10.36, 8.282], [8.407, 6.592, 6.213], [3.147, 2.494, 6.121], [9.973, 6.471, 12.922], [6.926, 8.023, 11.06], [2.041, 4.934, 6.091], [6.105, 4.55, 8.004], [6.341, 0.931, 7.63], [5.11, 10.259, 9.867], [0.314, 2.493, 8.364], [7.405, 8.448, 8.21], [2.198, 10.449, 10.017], [0.814, 1.424, 7.274], [8.409, 8.034, 5.382], [5.873, 8.886, 7.821], [5.63, 6.769, 16.128], [0.693, 5.272, 6.959], [4.992, 10.099, 11.46], [4.978, 1.093, 12.017], [3.574, 0.929, 6.166], [9.287, 2.164, 8.758], [5.998, 3.437, 12.225], [3.861, 0.274, 7.642], [5.171, 2.712, 9.824], [2.281, 0.068, 5.654], [0.916, 9.576, 9.379], [3.339, 7.893, 12.954], [0.982, 6.141, 12.482], [7.573, 6.995, 12.102], [1.489, 6.726, 9.655], [8.578, 3.085, 9.9], [8.436, 6.076, 13.14], [4.843, 2.618, 11.443], [7.872, 6.982, 7.705], [10.147, 10.115, 5.603], [5.003, 0.852, 5.368], [5.59, 7.507, 10.333], [0.699, 8.105, 9.951], [0.218, 3.897, 7.623], [7.521, 3.094, 12.616], [1.224, 1.382, 12.262], [9.927, 5.966, 6.188], [1.153, 6.205, 8.186], [4.755, 5.116, 10.267], [7.592, 0.254, 5.377], [3.741, 7.924, 14.481], [3.555, 4.084, 8.131], [8.237, 2.333, 11.3], [3.782, 9.234, 12.114], [0.495, 3.141, 18.436], [1.156, 1.059, 10.674], [6.264, 4.364, 6.373], [4.32, 6.588, 10.638], [8.406, 4.59, 9.798], [1.095, 5.763, 10.892], [4.898, 4.13, 9.045], [10.374, 0.106, 10.174], [6.743, 2.852, 5.923], [3.355, 4.049, 6.506], [1.552, 4.855, 13.271], [0.94, 9.397, 7.756], [4.732, 4.597, 5.817], [8.635, 9.6, 5.905], [7.79, 8.53, 9.804], [4.594, 9.604, 21.817], [8.346, 2.571, 17.337], [8.056, 6.47, 14.678], [3.31, 6.145, 18.172], [3.475, 6.79, 16.144], [7.363, 0.858, 23.577], [2.065, 9.602, 21.611], [0.823, 2.604, 23.199], [7.362, 7.86, 23.588], [0.834, 0.536, 19.229], [7.362, 4.353, 23.583], [4.919, 4.358, 23.625], [6.994, 2.199, 15.832], [4.919, 7.852, 23.628], [4.598, 2.606, 21.812], [8.665, 7.862, 19.962], [3.458, 1.011, 19.919], [7.602, 2.102, 13.902], [3.066, 4.251, 19.95], [8.266, 4.491, 12.917], [6.068, 2.605, 23.206], [9.841, 9.604, 21.82], [4.349, 4.439, 18.423], [1.518, 6.882, 15.947], [7.571, 6.168, 19.425], [4.921, 0.857, 23.628], [7.314, 6.113, 21.628], [6.066, 9.604, 23.209], [8.594, 4.394, 19.98], [0.838, 8.199, 19.571], [2.183, 2.992, 13.265], [0.817, 6.105, 23.202], [1.844, 2.248, 19.545], [9.874, 9.536, 19.489], [8.717, 0.873, 19.918], [3.48, 7.854, 22.097], [6.062, 6.105, 23.209], [3.924, 4.577, 16.345], [0.377, 5.89, 18.335], [8.727, 7.856, 22.11], [3.24, 2.584, 17.85], [7.312, 9.606, 21.624], [4.677, 0.971, 18.356], [4.597, 6.106, 21.809], [10.175, 4.358, 23.63], [5.916, 7.142, 19.104], [2.116, 7.858, 23.575], [5.043, 1.768, 16.368], [9.843, 6.108, 21.816], [1.817, 6.513, 19.551], [10.423, 2.894, 16.627], [1.738, 2.781, 15.498], [3.483, 4.356, 22.094], [5.965, 2.146, 19.042], [6.254, 4.631, 18.803], [2.069, 2.607, 21.611], [3.874, 2.705, 14.218], [2.116, 4.351, 23.568], [7.843, 2.624, 19.379], [3.484, 0.855, 22.094], [8.73, 4.357, 22.108], [10.176, 0.856, 23.628], [9.845, 2.608, 21.816], [0.821, 9.602, 23.201], [9.999, 4.645, 15.855], [8.733, 0.856, 22.106], [2.116, 0.852, 23.565], [3.418, 7.896, 19.99], [10.226, 6.405, 16.619], [2.066, 6.111, 21.615], [10.174, 7.853, 23.632], [7.318, 2.61, 21.622], [7.514, 0.164, 16.085], [3.515, 2.886, 15.934], [7.068, 5.81, 16.013], [10.177, 1.041, 15.905], [6.728, 4.152, 15.712], [2.13, 9.697, 18.101], [6.302, 8.862, 16.038], [4.043, 6.619, 12.222], [9.501, 9.051, 14.736], [4.678, 8.265, 18.832], [5.54, 9.772, 18.711], [7.918, 9.951, 13.444], [8.154, 6.256, 17.357], [3.768, 8.502, 17.275], [0.385, 9.946, 13.284], [9.584, 9.146, 17.521], [3.344, 3.126, 11.685], [9.226, 10.106, 16.099]]}, "structure_after_r2SCAN": {"cell_angstrom": [10.5, 10.5, 29.0], "elements": "O O O O Si O O Si Si Si O O Si O O O O Si Si O O O O O Si Si O Si O O O O O Si Si Si O Si Si Si Si O O O O O O Si O O O O O O O O O O Si Si Si O O Si O O Si O O O Si O O O O O Hf O O Hf O O O O Hf O O O O O O O Hf O Hf O Hf O O Hf O O Hf Hf Hf Hf O Hf Hf O O Hf O O Hf O O O O O O Hf Hf O Hf O O O O O Hf Hf Hf O O Hf O Hf O O Hf O O O O Ge Ge O O Ag Ag O O Ge O Ag O O Ag O O Ge", "tags": "101101000001100010010001011001010111111110001101100101011110111010010001211112222122122111112211122211121112211212122121211121121212222212211222111111111111111111", "positions_angstrom": [[3.096, 7.107, 9.697], [8.428, 9.501, 7.514], [1.158, 2.461, 9.753], [1.759, 7.668, 12.618], [6.46, 1.243, 6.038], [6.409, 9.341, 11.916], [7.334, 5.438, 5.755], [0.918, 10.482, 6.552], [5.293, 10.36, 8.282], [8.407, 6.592, 6.213], [3.147, 2.494, 6.121], [10.014, 6.535, 12.853], [6.934, 8.037, 11.032], [2.041, 4.934, 6.091], [6.105, 4.55, 8.004], [6.341, 0.931, 7.63], [5.16, 10.313, 9.86], [0.314, 2.493, 8.364], [7.405, 8.448, 8.21], [2.232, 10.484, 9.971], [0.814, 1.424, 7.274], [8.409, 8.034, 5.382], [5.873, 8.886, 7.821], [5.596, 6.956, 15.798], [0.693, 5.272, 6.959], [5.04, 10.161, 11.445], [5.097, 1.143, 12.03], [3.574, 0.929, 6.166], [9.287, 2.164, 8.758], [6.057, 3.512, 12.19], [3.861, 0.274, 7.642], [5.236, 2.728, 9.814], [2.281, 0.068, 5.654], [0.937, 9.601, 9.38], [3.331, 8.019, 12.852], [1.025, 6.215, 12.424], [7.586, 7.001, 12.053], [1.507, 6.753, 9.635], [8.591, 3.078, 9.922], [8.491, 6.116, 13.071], [4.911, 2.658, 11.436], [7.872, 6.982, 7.705], [10.147, 10.115, 5.603], [5.003, 0.852, 5.368], [5.621, 7.513, 10.271], [0.718, 8.128, 9.941], [0.218, 3.897, 7.623], [7.554, 3.14, 12.656], [1.296, 1.445, 12.236], [9.927, 5.966, 6.188], [1.153, 6.205, 8.186], [4.727, 5.13, 10.258], [7.592, 0.254, 5.377], [3.696, 8.156, 14.372], [3.555, 4.084, 8.131], [8.285, 2.354, 11.35], [3.771, 9.343, 12.001], [0.811, 3.492, 18.222], [1.208, 1.095, 10.656], [6.264, 4.364, 6.373], [4.337, 6.622, 10.603], [8.396, 4.577, 9.786], [1.118, 5.769, 10.852], [4.898, 4.13, 9.045], [10.412, 0.138, 10.182], [6.743, 2.852, 5.923], [3.355, 4.049, 6.506], [1.63, 4.963, 13.235], [0.94, 9.397, 7.756], [4.732, 4.597, 5.817], [8.635, 9.6, 5.905], [7.809, 8.561, 9.792], [4.646, 9.83, 21.624], [8.604, 2.8, 17.246], [8.147, 6.538, 14.615], [3.078, 6.364, 17.94], [3.371, 6.9, 15.933], [7.415, 1.083, 23.384], [2.117, 9.828, 21.418], [0.875, 2.83, 23.006], [7.415, 8.086, 23.396], [0.935, 0.797, 18.96], [7.415, 4.579, 23.39], [4.972, 4.584, 23.432], [7.03, 2.305, 15.969], [4.972, 8.078, 23.435], [4.651, 2.832, 21.619], [8.608, 8.041, 19.747], [3.666, 1.208, 19.729], [7.605, 2.216, 13.984], [3.203, 4.473, 19.775], [8.331, 4.532, 12.9], [6.12, 2.831, 23.013], [9.894, 9.829, 21.627], [4.481, 4.891, 18.338], [1.448, 6.999, 15.62], [7.605, 6.309, 19.265], [4.973, 1.082, 23.435], [7.366, 6.339, 21.435], [6.119, 9.83, 23.016], [8.751, 4.688, 19.778], [0.836, 8.463, 19.494], [2.271, 3.112, 13.235], [0.87, 6.331, 23.009], [2.062, 2.478, 19.326], [9.901, 9.811, 19.331], [8.83, 1.115, 19.762], [3.532, 8.08, 21.904], [6.115, 6.331, 23.016], [4.014, 4.805, 16.267], [0.245, 6.282, 18.077], [8.779, 8.082, 21.917], [3.516, 2.804, 17.746], [7.365, 9.832, 21.431], [4.776, 0.954, 18.104], [4.649, 6.332, 21.616], [10.227, 4.584, 23.437], [5.583, 6.767, 18.664], [2.168, 8.084, 23.382], [5.003, 1.735, 16.086], [9.895, 6.334, 21.623], [1.69, 6.75, 19.372], [10.563, 3.064, 16.505], [1.9, 2.84, 15.414], [3.535, 4.582, 21.901], [6.434, 1.886, 18.225], [6.373, 4.457, 18.95], [2.122, 2.833, 21.418], [4.002, 3.114, 14.11], [2.168, 4.577, 23.375], [7.892, 2.887, 19.221], [3.537, 1.081, 21.901], [8.783, 4.582, 21.916], [10.228, 1.082, 23.435], [9.898, 2.834, 21.623], [0.874, 9.828, 23.008], [10.099, 4.77, 15.691], [8.785, 1.082, 21.913], [2.168, 1.078, 23.372], [3.409, 8.042, 19.799], [10.143, 6.607, 16.303], [2.119, 6.337, 21.422], [10.226, 8.079, 23.44], [7.37, 2.836, 21.429], [7.594, 0.28, 16.002], [3.666, 3.077, 15.86], [7.0, 5.951, 15.86], [10.27, 1.195, 15.72], [6.709, 4.257, 15.749], [2.146, 9.899, 17.862], [6.269, 9.049, 15.747], [4.085, 6.727, 12.188], [9.548, 9.146, 14.665], [4.599, 8.233, 18.549], [5.562, 9.67, 18.52], [7.922, 10.066, 13.395], [8.06, 6.41, 17.216], [3.707, 8.636, 17.032], [0.366, 10.252, 13.335], [9.669, 9.328, 17.394], [3.386, 3.107, 11.608], [9.309, 10.278, 15.982]]}, "run_times": ["melt and quench of 2 cells with the learned potential PET-MAD, 64 runs (162 atoms): 2,078 to 6,622 s each on 4 vCPUs (AMD EPYC, Intel Xeon).", "r²SCAN relaxation, 127 runs (162 atoms): 109 to 910 s each on 16 vCPUs (AMD EPYC, Intel Xeon).", "HSE06 single point, 3 runs (162 atoms): 580 to 706 s each on 16 vCPUs (AMD EPYC)."]}